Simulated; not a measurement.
{"formula": "BaZnTi2O6", "space_group": "C2/c", "property": "phonon spectrum", "method": {"name": "harmonic phonons by finite displacements in r²SCAN", "program": "Our DFT code for the forces and phonopy 4.13 for the interpolation, with our own scripts for the force constants and sums", "known_error": "In our tests of r²SCAN, 11 of 136 crystals with a measured structure had an imaginary mode, and in 7 crystals whose lowest mode was at 20i to 73i cm⁻¹, VASP's lay within 9 cm⁻¹ of it."}, "notes": ["The LO–TO splitting is from Born charges and ε∞ found by perturbation theory in our DFT code with r²SCAN.", "The optical frequencies at Γ are without the shift of the longitudinal modes.", "The zone's boundary is listed only where a wave doubles the cell.", "A negative frequency is an imaginary one.", "Wavevectors q are in the reciprocal axes of the conventional cell. After ≡ comes the shortest equivalent one.", "The remaining notes are on the crystal's structure and ground state.", "In a wide-gap oxide of Ti, V, Nb, Ta, Mo or W, the gap in r²SCAN is typically 0 to 15% below the measured edge of absorption, by our tests."], "caution": "Some of these results are doubtful; see the notes after them.", "values": {"has_imaginary_modes": true, "most_imaginary_frequency_cm-1": -11, "most_imaginary_at": "q = (0, 1/2, 0)", "highest_frequency_cm-1": 891, "optical_frequencies_at_gamma_cm-1": [9, 55, 91, 92, 95, 97, 112, 125, 139, 141, 150, 161, 175, 177, 193, 195, 208, 219, 220, 245, 253, 258, 259, 260, 269, 287, 299, 313, 313, 341, 350, 354, 367, 374, 382, 397, 406, 413, 420, 421, 422, 423, 476, 478, 478, 553, 623, 624, 633, 648, 685, 708, 796, 799, 805, 823, 861], "highest_longitudinal_frequency_at_gamma_cm-1": 891, "frequencies_at_zone_boundary_cm-1": {"q = (1, 0, 0) ≡ (0, 1, 0)": [20, 24, 63, 83, 88, 89, 93, 97, 106, 118, 118, 136, 140, 144, 156, 164, 184, 186, 199, 204, 226, 230, 231, 238, 250, 260, 273, 288, 289, 294, 311, 340, 349, 350, 350, 360, 375, 384, 385, 398, 403, 414, 417, 433, 448, 477, 480, 488, 552, 621, 624, 658, 665, 682, 787, 796, 812, 815, 835, 880], "q = (1/2, 1/2, 0)": [29, 42, 66, 67, 73, 78, 93, 98, 109, 115, 124, 136, 149, 155, 163, 167, 178, 181, 205, 205, 222, 230, 236, 240, 252, 257, 265, 273, 293, 308, 310, 323, 328, 344, 358, 370, 379, 385, 393, 402, 411, 422, 431, 433, 452, 470, 479, 489, 554, 611, 624, 642, 692, 703, 749, 793, 813, 813, 858, 866], "q = (1/2, 1/2, 1/2)": [34, 38, 70, 70, 91, 92, 95, 110, 111, 126, 126, 137, 141, 149, 157, 157, 163, 172, 200, 217, 230, 237, 243, 247, 253, 256, 281, 295, 296, 304, 305, 306, 333, 340, 348, 351, 369, 373, 385, 393, 394, 402, 448, 450, 454, 465, 477, 484, 601, 615, 638, 672, 690, 708, 730, 764, 826, 826, 842, 849], "q = (0, 0, 1/2)": [36, 36, 71, 71, 77, 77, 100, 100, 130, 130, 135, 135, 144, 144, 154, 154, 167, 167, 207, 207, 232, 232, 241, 241, 254, 254, 276, 276, 294, 294, 308, 308, 337, 337, 361, 361, 371, 371, 394, 394, 415, 415, 445, 445, 459, 459, 467, 467, 613, 613, 651, 651, 711, 711, 740, 740, 827, 827, 846, 846], "q = (1, 0, 1/2)": [55, 55, 75, 75, 97, 97, 101, 101, 112, 112, 121, 121, 136, 136, 164, 164, 169, 169, 216, 216, 232, 232, 250, 250, 252, 252, 284, 284, 298, 298, 303, 303, 337, 337, 346, 346, 373, 373, 389, 389, 405, 405, 444, 444, 457, 457, 480, 480, 617, 617, 633, 633, 722, 722, 743, 743, 822, 822, 848, 848]}, "dispersion_cm-1": {"(ζ, 0, 0)": {"ζ = 0": [0, 0, 0, 9, 68, 91, 92, 95, 97, 112, 125, 139, 141, 152, 175, 177, 193, 195, 208, 213, 219, 220, 245, 253, 258, 259, 261, 269, 287, 299, 313, 318, 341, 350, 354, 367, 374, 383, 397, 412, 413, 421, 422, 423, 452, 475, 478, 478, 554, 623, 624, 648, 685, 708, 795, 799, 805, 813, 823, 861], "ζ = 1/2*": [32, 47, 63, 65, 86, 87, 88, 94, 100, 109, 125, 141, 149, 150, 167, 169, 180, 187, 200, 206, 222, 229, 238, 240, 251, 254, 265, 277, 290, 307, 308, 320, 340, 341, 354, 374, 378, 389, 393, 401, 409, 420, 425, 439, 455, 470, 476, 491, 554, 610, 624, 650, 675, 705, 790, 793, 808, 813, 828, 870], "ζ = 1": [20, 24, 63, 83, 88, 89, 93, 97, 106, 118, 118, 136, 140, 144, 156, 164, 184, 186, 199, 204, 226, 230, 231, 238, 250, 260, 273, 288, 289, 294, 311, 340, 349, 350, 350, 360, 375, 384, 385, 398, 403, 414, 417, 433, 448, 477, 480, 488, 552, 621, 624, 658, 665, 682, 787, 796, 812, 815, 835, 880]}, "(0, ζ, 0)": {"ζ = 0": [0, 0, 0, 9, 55, 91, 92, 95, 97, 117, 125, 139, 141, 150, 161, 175, 177, 193, 195, 219, 220, 237, 245, 253, 258, 259, 261, 269, 287, 299, 313, 313, 341, 350, 362, 367, 382, 383, 406, 411, 413, 420, 421, 423, 424, 475, 478, 480, 553, 623, 624, 633, 685, 708, 718, 796, 805, 814, 861, 891], "ζ = 1/3*": [-24, 26, 34, 49, 56, 86, 93, 95, 100, 111, 129, 136, 140, 153, 158, 168, 180, 191, 198, 216, 222, 231, 241, 250, 257, 262, 267, 274, 285, 298, 312, 325, 341, 350, 357, 364, 379, 382, 405, 407, 411, 412, 420, 429, 433, 476, 476, 484, 553, 622, 624, 638, 677, 704, 736, 793, 807, 816, 859, 888], "ζ = 1/2": [-11, 33, 43, 63, 74, 86, 92, 96, 103, 107, 130, 131, 143, 151, 157, 165, 181, 189, 199, 215, 224, 229, 236, 246, 255, 262, 269, 280, 284, 297, 312, 336, 342, 349, 351, 362, 377, 384, 399, 406, 408, 411, 419, 430, 439, 476, 477, 486, 553, 622, 624, 642, 672, 699, 754, 791, 809, 815, 853, 886], "ζ = 1": [20, 24, 63, 83, 88, 89, 93, 97, 106, 118, 118, 136, 140, 144, 156, 164, 184, 186, 199, 204, 226, 230, 231, 238, 250, 260, 273, 288, 289, 294, 311, 340, 349, 350, 350, 360, 375, 384, 385, 398, 403, 414, 417, 433, 448, 477, 480, 488, 552, 621, 624, 658, 665, 682, 787, 796, 812, 815, 835, 880]}, "(0, 0, ζ)": {"ζ = 0": [0, 0, 0, 9, 58, 91, 93, 95, 97, 112, 125, 139, 141, 150, 174, 175, 185, 193, 195, 208, 219, 220, 245, 253, 258, 259, 261, 269, 299, 300, 313, 314, 341, 350, 354, 374, 382, 383, 397, 408, 413, 421, 421, 422, 423, 475, 478, 478, 611, 623, 624, 648, 685, 708, 743, 799, 805, 823, 837, 861], "ζ = 1/8*": [-14, 19, 30, 45, 57, 88, 90, 97, 100, 115, 127, 136, 146, 148, 167, 171, 180, 189, 197, 214, 217, 227, 246, 251, 256, 259, 260, 265, 297, 298, 309, 319, 343, 345, 357, 375, 384, 385, 393, 401, 410, 418, 420, 424, 434, 474, 477, 478, 608, 623, 631, 648, 685, 709, 742, 789, 813, 824, 836, 860], "ζ = 1/4*": [9, 35, 48, 55, 84, 85, 88, 97, 109, 121, 129, 137, 145, 152, 156, 161, 171, 180, 201, 214, 224, 237, 247, 247, 253, 257, 259, 267, 293, 297, 303, 324, 338, 348, 355, 373, 383, 385, 388, 391, 412, 417, 425, 428, 445, 472, 475, 476, 607, 621, 644, 648, 687, 713, 739, 773, 818, 830, 834, 858], "ζ = 1/2": [36, 36, 71, 71, 77, 77, 100, 100, 130, 130, 135, 135, 144, 144, 154, 154, 167, 167, 207, 207, 232, 232, 241, 241, 254, 254, 276, 276, 294, 294, 308, 308, 337, 337, 361, 361, 371, 371, 394, 394, 415, 415, 445, 445, 459, 459, 467, 467, 613, 613, 651, 651, 711, 711, 740, 740, 827, 827, 846, 846]}}, "density_of_states": {"bin_width_cm-1": 50, "percent_of_modes": [3, 9, 10, 8, 9, 9, 8, 9, 7, 6, 0, 1, 5, 3, 3, 2, 5, 2], "percent_imaginary": 0.1}, "mean_frequency_cm-1": null, "zero_point_energy_meV_per_atom": null, "vibrational_entropy_J_per_K_mol_atoms": null, "isochoric_heat_capacity_J_per_K_mol_atoms": null}, "structure": {"cell": {"a": 9.165, "b": 11.567, "c": 6.374, "beta": 114.13}, "sites": [["Ba", "4e", 0, 0.1096, 0.25], ["Zn", "4e", 0, 0.7934, 0.25], ["Ti", "8f", 0.1414, 0.4229, 0.1614], ["O", "8f", 0.0849, 0.2821, 0.0435], ["O", "8f", 0.12, 0.4609, 0.4462], ["O", "8f", 0.1427, 0.0881, 0.7056]], "relaxed_in": "r²SCAN", "starting_structure": "a calculated one from the Alexandria database"}, "ground_state": {"method": "r²SCAN", "program": "our DFT code", "energy_above_hull_meV_per_atom": 78, "magnetic_order": "none"}, "notes_on_the_results": {"notes": ["The force constants are from frozen waves at 6 distinct wavevectors, on a superlattice that is at least 12 Å across. One more wave was calculated, where the interpolation was imaginary.", "There are imaginary modes at 1 of the 7 wavevectors that were calculated. The lowest calculated mode is 11i cm⁻¹ at q = (0, 1/2, 0). It has 82% of its kinetic energy on Ba and 13% on O. Ba moves furthest. So the crystal would probably distort at 0 K, unless zero-point motion prevents it. Heat can make such a structure stable, which harmonic phonons can't show. The interpolation between the waves goes down to 24i cm⁻¹, which may be its own error.", "At q = (0, 1/2, 0) it gave 21i, and a frozen wave 11i.", "The sums over the modes don't count as values, since they need every mode to be real. With every imaginary mode, which is 0.1% of all, taken as a real one of the same size, the sums over the zone give a mean frequency of 348 cm⁻¹, a zero-point energy of 64.8 meV per atom, and at 298 K an entropy of 21.9 and a heat capacity of 19.2 J/(K·mol of atoms). The lowest gap in the spectrum runs from 493 to 552 cm⁻¹.", "The dispersion's lines are in the reciprocal axes of the conventional cell, and run from Γ up to the wave that doubles the primitive cell. A point with * is interpolated, which is least sure for the lowest branches, and can make a real mode imaginary. At ζ = 0 the longitudinal modes have their shift for that direction. A mode with * that lies below the lowest calculated one may be the interpolation's own error. Here the interpolation may well make the lowest modes too soft."]}, "run_times": {"this_property": ["Our DFT code, r²SCAN single point, 34 runs (20 atoms): from 19 s (40 k-points) to 82 s (48 k-points) on 4 vCPUs (AMD EPYC), summing to 23 min.", "Our DFT code, r²SCAN single point, 124 runs: from 19 s (40 atoms, 24 k-points) to 58 s (80 atoms, 10 k-points) on 16 vCPUs (AMD EPYC), summing to 65 min.", "Our DFT code, r²SCAN DFPT permittivity and Born charges with their ground state (20 atoms, 36 k-points, further k-points of its own for the field's response): 16 s on 16 vCPUs (AMD EPYC).", "phonopy, phonon spectrum and thermal properties from given force constants (20 atoms): 7 s on 4 vCPUs (AMD EPYC).", "phonopy, phonon density of states from given force constants (20 atoms): 4 s on 4 vCPUs (AMD EPYC).", "phonopy, phonon dispersion from given force constants (20 atoms): 3 s on 4 vCPUs (AMD EPYC).", "Together these used 19 vCPU-hours."]}}